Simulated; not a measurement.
{"formula": "RhIr2Pt", "space_group": "Pmm2", "property": "optical response and colour of a metal", "method": {"name": "r²SCAN", "program": "dft", "known_error": "In our tests on 21 metals, its reflectance near 633 nm missed the measured one by 4 percentage points in the median, but by 19 to 28 in copper, TiN and AuAl₂, and in an earlier test by 38 in VN."}, "notes": ["The spectrum is that of independent particles, without local fields or spin–orbit coupling. The free electrons' damping isn't calculated, but taken as 0.1 eV. The transitions between bands are smeared by 0.1 eV, and their lifetimes, which would smooth peaks and dips, are left out.", "A reflectance is a flat surface's at normal incidence, and the colour is that of its mirror reflection in daylight. They and ε are means over polarisations. The film is free-standing and has that mean ε, and the sunlight is AM1.5G. The sphere is far smaller than the wavelength, and a value for a range is a mean over photon energy.", "The lowest plasmon is taken as the first energy at which ε₁ rises through zero with an ε₂ under 2, or under 5 if that zero is sharp."], "structure": {"cell": {"a": 2.726, "b": 3.849, "c": 5.463}, "sites": [["Rh", "1a", 0, 0, 0], ["Ir", "1a", 0, 0, 0.4862], ["Ir", "1d", 0.5, 0.5, 0.2477], ["Pt", "1d", 0.5, 0.5, 0.7453]], "relaxed_in": "r²SCAN", "starting_structure": "a calculated one from the Alexandria database"}, "values": {"unscreened_plasma_energy_of_free_electrons_eV": 7.78, "least_unscreened_plasma_energy_over_polarisations_eV": 6.99, "polarisation_of_plasmon_and_onset": "along c", "lowest_plasmon_eV": null, "interband_onset_eV": null, "reflectance_percent": {"450 nm": 76, "550 nm": 77, "633 nm": 79, "650 nm": 80}, "permittivity_at_633_nm": {"ε1": -31, "ε2": 32}, "interband_ε2": {"0.5 eV": 256, "0.75 eV": 150, "1 eV": 73, "1.25 eV": 54, "1.5 eV": 44, "2 eV": 30, "3 eV": 16, "5 eV": 4.5}, "plasmonic_quality_−ε1/ε2_at_633_nm": 0.96, "colour_CIELAB": {"L*": 91, "a*": 1, "b*": 1, "C*": 1}, "sunlight_absorbed_by_an_opaque_piece_percent": 18, "daylight_through_a_10_nm_film_percent": 10, "width_of_hyperbolic_range_eV": 0.0, "absorption_of_a_small_sphere_in_water_um2_per_um3": {"400 to 700 nm": 7.0, "700 to 1350 nm": 1.5}, "mean_interband_ε2_from_800_to_2500_nm": 108}, "ground_state": {"method": "r²SCAN", "program": "dft", "energy_above_hull_meV_per_atom": 26, "magnetic_order": "none"}, "notes_on_the_results": {"notes": ["The free electrons' plasma energy is 7.78 eV (8.0 along a, 7.0 along b and 8.3 along c). The plasmon is given for light polarised along c, where the crystal conducts best. That polarisation's ε₁ first rises through zero at 8.06 eV, but with an ε₂ of 3.2 that is too damped to count as a plasmon. With such a loss a zero counts only if its width is under a fifth of its energy, and this one's width is more than that energy. That polarisation has no plasmon up to 24 eV.", "For light polarised along c, the ε₂ of the transitions between bands is already over 1 at 0.3 eV, the lowest energy that is looked at, so no onset is given.", "The absorption of a small sphere of it in water has no strong, clear peak between 0.5 and 5 eV, but rises to 72 μm² per μm³ by 5 eV. The sphere's plasmon needs ε₁ near −3.5 and a small ε₂.", "From 7.69 eV to 8 eV, the highest that is looked at, ε₁ is negative for one polarisation and positive for another. But to count as hyperbolic it has to be larger in size than ε₂ in both, and no such range is 0.05 eV wide. Within that stretch it comes nearest at 7.80 eV, where ε is 0.14 + 3.4i along a, 0.11 + 3.1i along b and −0.13 + 3.2i along c."]}, "run_times": {"this_property": ["r²SCAN single point with independent-particle optics (4 atoms, 1,008 k-points, 504-point k-mesh for the optics, 76 bands, k·p interpolation between the k-points): 2.1 min on 4 vCPUs (Intel Xeon)."]}}